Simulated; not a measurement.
{"formula": "Ba3InSb3", "space_group": "Pnma", "property": "spin–orbit splittings at the band edges", "method": {"name": "r²SCAN with spin–orbit coupling", "program": "dft", "known_error": "In our tests on 11 semiconductors with no atom heavier than tellurium, r²SCAN's split-off energies were typically 5% under the measured ones (in Carrier and Wei, arXiv:cond-mat/0403409), while its gaps are usually too narrow, and its spin splittings have had only one test against measurement (Sakano et al., arXiv:1205.3005)."}, "notes": ["The bands, and so the gap, were made self-consistent with spin–orbit coupling, with no atom moved.", "The crystal has an inversion, which with time reversal keeps every level twofold, so no band's spins are split.", "The remaining notes are on the crystal's structure and ground state.", "The ground state's band edges weren't searched for again with spin–orbit coupling, so its gap with that may be too wide. The ground state's two gaps alone don't show whether spin–orbit coupling has inverted the bands.", "With spin–orbit coupling a gap in r²SCAN+rVV10 is usually too narrow, unless the bands are inverted, so it needn't be nearer the real one than the gap without."], "caution": "Some of these results are doubtful; see the notes after them.", "values": {"r²SCAN_gap_without_the_coupling_eV": 0.42, "r²SCAN_gap_with_the_coupling_eV": 0.27, "valence_top_at": "Γ", "conduction_bottom_at": "Γ", "valence_spin_splitting_meV": 0, "valence_spin_splitting_coefficient_α_eV_Å": 0, "conduction_spin_splitting_meV": 0, "conduction_spin_splitting_coefficient_α_eV_Å": 0}, "structure": {"cell": {"a": 14.439, "b": 4.921, "c": 15.364}, "sites": [["Ba", "4c", 0.069, 0.25, 0.1106], ["Ba", "4c", 0.2741, 0.25, 0.2863], ["Ba", "4c", 0.3578, 0.25, 0.9941], ["In", "4c", 0.0638, 0.25, 0.7021], ["Sb", "4c", 0.0376, 0.25, 0.3488], ["Sb", "4c", 0.102, 0.25, 0.8873], ["Sb", "4c", 0.2449, 0.25, 0.6197]], "relaxed_in": "r²SCAN+rVV10", "starting_structure": "a guess, made by putting other elements into another crystal's structure, and relaxing or resizing it with learned potentials"}, "ground_state": {"method": "r²SCAN+rVV10", "program": "dft", "energy_above_hull_meV_per_atom": 0, "magnetic_order": "none"}, "notes_on_the_results": {"notes": ["In so narrow a gap the coupling may have inverted the bands, which this calculation doesn't check.", "Without the coupling, neither edge is a threefold level that lies clear of the other bands, so no split-off energy is given.", "The remaining notes are on the crystal's structure and ground state.", "In r²SCAN+rVV10, a gap as narrow as this crystal's is often half the real one, or less."]}, "run_times": {"this_property": ["r²SCAN single point (28 atoms, 12 k-points): 46 s on 4 vCPUs (Intel Xeon).", "r²SCAN single point (28 atoms, 40 k-points): 26 s on 16 vCPUs (Intel Xeon).", "r²SCAN single point with band energies, 2 runs (28 atoms, 24 k-points): 30 s (bands at 4 k-points) and 2.1 min (bands at 58 k-points) on 16 vCPUs (Intel Xeon).", "r²SCAN+SOC single point with band energies (28 atoms, 20 k-points, with a search for the band edges over many further k-points): 77 s on 16 vCPUs (Intel Xeon).", "Together these used 73 vCPU-minutes."]}}